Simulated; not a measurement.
{"step": "Ir(acac)3* → Ir(CH3C(O)CC(CH3)O)(acac)2* + H*", "covered_by": "CH3*, 10 in the cell, or 5.5 a nm²", "abbreviations": {"acac": "acetylacetonate, C5H7O2"}, "face": "Ir(211)", "about": "Part of a network of reactions for the thermal atomic layer deposition of Ir on itself. The slab was cut from the crystal at rev-vdW-DF2's lattice (a = 3.859 Å), and is 8.5 Å thick, with its lowest 50% of atoms held. It has (111) terraces three atoms wide, between (100) steps. In rev-vdW-DF2's tests of this slab with Cl, CO and an adatom, a finer k-mesh than the energies' moved an energy of adsorption by up to 0.008 eV (0.4%), a wider cell (where the site was the same) by 0.009 eV (0.5%), and more held layers by 0.02 eV (1.2%), where the percentages are of those energies' mean size.", "method": "Plane-wave PAW DFT in our DFT code. rev-vdW-DF2 made the structures and vibrations, from starts that learned potentials proposed, and r²SCAN+rVV10, optB88-vdW and RPBE are single points on those structures. optB88-vdW is close kin to rev-vdW-DF2, so their agreement shows little. RPBE has no dispersion, so it binds large fragments too weakly, to the slab and to each other. A star marks what is adsorbed. Energies are electronic, with no zero-point energy unless they say so. PET-MAD ran with D3 dispersion. The slab is Ir120, with its lowest 60 atoms held, in a cell of 1.82 nm² by 30 Å, with a dipole correction. Its k-mesh is 2×2 shifted for structures and 2×2 shifted for energies, which are extrapolated from a Gaussian smearing of 0.2 eV. Each energy had a search for lower electronic states. rev-vdW-DF2's also tested for a magnet, and the other methods have spin only where it found one. In a bond or a structure the slab's atoms are marked (s) and the layer's (l), and z is from the slab's highest atom under the layer alone. Atoms count as bonded within 1.22 times the sum of their covalent radii plus 0.1 Å, and hollows of different stacking aren't told apart. Wavenumbers are with the slab held still, so by the reduced mass the stretch of a bond to one of its atoms is too low, by up to about half where that atom is much the lighter. The layer is held still too, so the stretch of a heavy atom's bond to one of its light atoms can be several times too low. The layer's copies are spectators, and whatever the equation names is added to them. Every structure has that same count, which stay whole on the slab but are arranged anew, and its energy is taken against the layer alone, as its own search arranged it, which needn't be the lowest way. What is added can squeeze the spectators into the rest of a small cell, which can cost more than on a wide face at this coverage. Only a metal atom that is added, bare or in a complex, may bond to spectators, and not if one of its ligands is their like. Any other bond to one counts as another species, and so as another step. Whether such a layer would form, or last at a process's temperature, isn't tested here. Each reactant and product is at its lowest found, in a cell of its own with the whole layer. But Ir(acac)3* was sought by landing the free molecule, so a lower form may lie behind a barrier. A path may pass through such a form, and the values still count from the given one.", "the_layer_alone_in_rev-vdW-DF2": {"copies_by_their_bonds": {"C to 1 Ir": 8, "C to 2 Ir; H to 1 Ir": 2}}, "search": "The learned potential PET-MAD began 18 scans and 40 guesses with the bonds half made, tried tops in 96 further arrangements of the spectators, and refined the lowest. A further search put DFT's top on the clean face among the spectators. DFT tried only the lowest few paths, and a lower one may exist. Moves between sites, of the spectators too, are taken to be faster than the step.", "known_errors": ["Against 15 barriers of small molecules on Ru, Rh, Ir and NiAl, derived from measurements (three are those of functionals that match molecular beams, one of them RPBE), the mean absolute error was 0.41 eV (46% of the mean size) in rev-vdW-DF2, 0.50 (55%) in r²SCAN+rVV10, 0.35 (39%) in optB88-vdW and 0.16 (18%) in RPBE. On average rev-vdW-DF2 put the 7 from the gas 0.56 eV (77%) too low, the 5 splittings on the surface 0.29 eV (31%) too low and the 3 recombinations 0.28 eV (22%) too high. In rev-vdW-DF2, 29 differences between them of over 0.2 eV (0.87 on average) were 58% off, and 86% had the right sign. So rev-vdW-DF2 missed our pass mark (0.2 eV and 25%, with differences under 50% off and 85% right in sign). RPBE met it. Trends between faces are barely tested. No measured case had a halogen, a precursor or a large ligand, or was on Mo or a silicide.", "In all 26 whole reactions that were checked against tabulated enthalpies (of metal halides, carbonyls and RuO₄), all four methods put the way from the gaseous precursor to the film too far uphill, by a mean 1.6 to 1.9 eV a molecule (47% to 57% of the mean size). Their spread doesn't show this error, and how it's shared among the steps is unknown.", "That check is of clean faces. Among spectators only two values were checked, water's binding among O on Ru and CO's barrier to burning among O on Rh (with 0.44 of a layer, against the measured 0.5), and the mean absolute error was 0.18 eV (20% of the mean size) in rev-vdW-DF2, 0.33 (37%) in r²SCAN+rVV10, 0.18 (21%) in optB88-vdW and 0.27 (30%) in RPBE. These are too few for a pass.", "A lower arrangement may exist. A fragment that is no step's reactant has seldom had such a start.", "Of 161 random states and tops on covered faces, a search twice as long from another seed found one lower by over 0.1 eV for 29 (18%), by 1.12 eV at most, and only a higher one for 25. It found one for 1 of the 2 that had none.", "In 14 random cases with no spin in the narrower cells, VASP's r²SCAN+rVV10 gave the saddles' heights over their two ends within 0.008 eV of this program's on average (1.0% of their mean size), and 0.04 eV at worst."], "outcome": "The top is a saddle that was converged on DFT's forces, with a negative curvature along its mode. DFT relaxations from its two sides gave the structures before and after it. Those could stop at 0.05 eV/Å, so either may be a shelf and no true minimum.", "top_above_the_reactants_eV": {"covered": {"rev-vdW-DF2": 0.93, "r²SCAN+rVV10": 0.96, "optB88-vdW": 1.01, "RPBE": 0.91, "range": "0.10 eV, 10% of their mean size (0.08 eV without RPBE)"}, "clean": {"rev-vdW-DF2": 0.65, "r²SCAN+rVV10": 0.43, "optB88-vdW": 0.77, "RPBE": 1.73}}, "top_above_the_free_molecule_eV": {"covered": {"rev-vdW-DF2": -0.11, "r²SCAN+rVV10": -0.71, "optB88-vdW": -0.34, "RPBE": 4.0, "range": "4.71 eV, 365% of their mean size (0.60 eV without RPBE)", "signs": "differ, but only by RPBE's"}, "clean": {"rev-vdW-DF2": -2.57, "r²SCAN+rVV10": -3.56, "optB88-vdW": -2.55, "RPBE": 1.39}}, "rise_of_the_top_from_the_clean_face_eV": {"rev-vdW-DF2": 2.46, "r²SCAN+rVV10": 2.84, "optB88-vdW": 2.21, "RPBE": 2.61, "range": "0.63 eV, 25% of their mean size (0.63 eV without RPBE)", "signs": "agree"}, "rates": {"about": "By transition-state theory, at kT/h over the highest in free energy of the top and the two sides, with no tunnelling, diffusion or count of equivalent paths. Where two fragments meet, a constant is per site, and is to be multiplied by both coverages. The adsorbate's atoms vibrate harmonically on a rigid slab, with imaginary modes and those under 50 cm⁻¹ raised to that, which understates the entropy of what is loosely bound. They leave out the layer's own vibrations and the entropy of its arrangements. The products apart have no energy here, so no rise to them is counted.", "°C": [200, 300, 400], "forward": {"rev-vdW-DF2_zero_point_change_to_the_top_eV": -0.2, "rev-vdW-DF2_prefactor_over_the_top_at_300_°C_per_s": "8.8e+12", "log10_rate_constant_per_s": {"rev-vdW-DF2": [5.1, 6.5, 7.5], "r²SCAN+rVV10": [4.7, 6.2, 7.3], "optB88-vdW": [4.3, 5.9, 7.0], "RPBE": [5.3, 6.7, 7.7], "range": [1.0, 0.8, 0.7], "range_without_RPBE": [0.8, 0.6, 0.5]}}, "from_the_gas": {"about": "Of an ideal gas that is trapped at every collision, and then either leaves or takes this step, on 15 sites a nm². It assumes a free way to where the path begins, which may be a ready hole in the layer, so the real chance may be orders of magnitude lower.", "collisions_per_site_and_s_at_10_Pa": [3600.0, 3300.0, 3100.0], "log10_chance_per_collision_if_the_way_in_is_free": {"rev-vdW-DF2": [-6.4, -6.8, -7.1], "r²SCAN+rVV10": [-0.3, -1.6, -2.6], "optB88-vdW": [-4.0, -4.8, -5.4], "RPBE": [-50.2, -43.0, -37.9], "range": [49.9, 41.4, 35.3], "range_without_RPBE": [6.1, 5.2, 4.5]}}}, "in_rev-vdW-DF2": {"apart": {"Ir(acac)3*": "C to 1 Ir (×3); O to 1 Ir"}, "along_the_path": {"before": {"eV_against_the_top_on_the_structures_mesh": -0.92, "parting_C8–H9_Å": 1.09, "bonded": "C to 1 Ir (×3); O to 1 Ir"}, "top": {"eV_against_the_top_on_the_structures_mesh": 0.0, "parting_C8–H9_Å": 1.63, "bonded": "C to 1 Ir (×3); H to 2 Ir; O to 1 Ir"}, "after": {"eV_against_the_top_on_the_structures_mesh": -0.31, "parting_C8–H9_Å": 2.44, "bonded": "C to 1 Ir (×3); H to 2 Ir; O to 1 Ir"}}, "at_the_top": {"bonds_to_the_slab_Å": {"C8–Ir(s)": [2.08], "H9–Ir(s)": [1.81, 1.94], "C20–Ir(s)": [2.17], "O21–Ir(s)": [2.14], "C22–Ir(s)": [2.21]}, "own_bonds_Å": {"C2–C6": 1.49, "Ir1–O7": 2.0, "C6–O7": 1.28, "C6–C8": 1.43, "C8–C10": 1.42, "C10–C11": 1.5, "Ir1–O15": 2.02, "C10–O15": 1.29, "C16–C20": 1.5, "Ir1–O21": 2.08, "C20–O21": 1.41, "C20–C22": 1.45, "C22–C24": 1.45, "C24–C25": 1.5, "Ir1–O29": 2.03, "C24–O29": 1.27, "C30–C34": 1.5, "Ir1–O35": 2.01, "C34–O35": 1.29, "C34–C36": 1.4, "C36–C38": 1.4, "C38–C39": 1.5, "Ir1–O43": 2.0, "C38–O43": 1.29}, "bader_charge_e": -0.19, "bader_charges_e": {"Ir1": 1.56, "C2": 0.01, "C6": 0.74, "O7": -1.04, "C8": -0.21, "C10": 0.73, "C11": 0.01, "O15": -1.04, "C16": 0.02, "C20": 0.42, "O21": -1.0, "C22": -0.12, "C24": 0.8, "C25": 0.01, "O29": -1.05, "C30": 0.02, "C34": 0.72, "O35": -1.07, "C36": -0.05, "C38": 0.73, "C39": 0.03, "O43": -1.04}, "work_function_eV": {"the_layer_alone": 4.73, "with_it": 3.9}, "wavenumbers_cm-1": "920i 18i 31 38 52 66 67 68 77 90 96 109 142 153 155 168 174 183 194 208 215 226 233 241 243 250 252 259 269 273 296 305 309 320 335 363 368 415 420 438 459 471 489 515 532 537 598 613 621 637 648 653 661 684 692 703 752 773 821 899 904 927 929 944 965 986 991 1001 1003 1003 1010 1012 1015 1017 1017 1020 1096 1191 1195 1225 1235 1265 1305 1325 1331 1333 1338 1349 1351 1353 1361 1377 1382 1397 1402 1403 1404 1410 1413 1420 1421 1422 1425 1427 1452 1460 1498 1520 1528 2874 2925 2929 2936 2951 2956 2976 2985 2990 2997 3004 3005 3015 3019 3024 3045 3054 3055 3055 3110", "to_the_nearest_spectators_Å": ["H23–H(l) 2.08", "H27–H(l) 2.11", "H5–H(l) 2.17"], "structure_Å": "Ir1 0.00 0.00 3.86; C2 -2.07 -3.37 2.36; H3 -1.70 -4.31 1.91; H4 -2.55 -3.57 3.33; H5 -2.83 -2.95 1.69; C6 -0.97 -2.38 2.57; O7 -1.33 -1.38 3.29; C8 0.35 -2.57 2.06; H9 0.66 -3.95 1.26; C10 1.48 -2.27 2.87; C11 2.72 -3.10 2.78; H12 2.52 -4.09 3.22; H13 3.01 -3.26 1.73; H14 3.54 -2.63 3.34; O15 1.47 -1.38 3.81; C16 1.87 2.61 1.88; H17 1.88 3.69 1.67; H18 2.54 2.12 1.15; H19 2.26 2.42 2.89; C20 0.48 2.05 1.78; O21 0.41 0.66 1.93; C22 -0.63 2.84 2.27; H23 -0.42 3.91 2.39; C24 -1.61 2.40 3.24; C25 -2.79 3.28 3.53; H26 -3.45 2.80 4.25; H27 -3.34 3.50 2.60; H28 -2.44 4.25 3.93; O29 -1.50 1.36 3.95; C30 2.65 2.56 6.04; H31 2.88 2.65 7.11; H32 3.57 2.29 5.50; H33 2.32 3.53 5.66; C34 1.60 1.51 5.78; O35 1.33 1.35 4.54; C36 1.01 0.82 6.85; H37 1.35 1.09 7.85; C38 0.04 -0.19 6.77; C39 -0.48 -0.84 8.02; H40 -1.58 -0.79 8.04; H41 -0.20 -1.90 8.03; H42 -0.08 -0.36 8.93; O43 -0.48 -0.66 5.69; Ir(s) 0.34 -2.71 -0.02; Ir(s) 0.89 -5.41 0.00; Ir(s) -0.69 2.69 0.06; Ir(s) -0.15 -0.02 -0.03; H(l) -1.17 5.75 1.76; H(l) -3.55 5.47 1.88; H(l) -4.47 -4.35 1.92"}}, "notes": ["In RPBE the reactant lies above the free molecule at this structure, so barriers and rates from that state mean little there."], "doubts": ["The barrier to getting through the layer from the gas has no estimate here, and may be what limits this step."], "run_times": ["a search for a fragment's layers with the learned potential PET-MAD (240 atoms): 7,688 s on 16 vCPUs (Intel Xeon).", "anneals by molecular dynamics, and relaxations with a learned potential, and not DFT (160 atoms): 109 s on one shared H100.", "relaxations with a learned potential, and not DFT (160 atoms): 1 s on one shared H100.", "rev-vdW-DF2 relaxation of a slab in our DFT code, 4 runs (160 atoms): 364 to 693 s each on 16 vCPUs (AMD EPYC, Intel Xeon).", "rev-vdW-DF2 single point on a slab in our DFT code, with a search for lower electronic states, 4 runs (160 to 203 atoms): 131 to 1,735 s each on 16 vCPUs (AMD EPYC, Intel Xeon).", "a search for a fragment's poses with the learned potential PET-MAD (163 atoms): 3,095 s on 16 vCPUs (AMD EPYC).", "a search for a step's saddles with the learned potential PET-MAD, 3 runs (163 to 203 atoms): 1,173 to 4,424 s each on 16 vCPUs (Intel Xeon).", "a search for a fragment's poses among spectators with the learned potential PET-MAD (203 atoms): 2,583 s on 16 vCPUs (Intel Xeon).", "rev-vdW-DF2 search for a saddle and its ends in our DFT code, with the learned potential PET-MAD choosing the steps, 3 runs (203 atoms): 2,335 to 2,844 s each on 16 vCPUs (Intel Xeon).", "r²SCAN+rVV10 single point on a slab in our DFT code, with a search for lower electronic states, 2 runs (160 to 203 atoms): 303 to 873 s each on 16 vCPUs (AMD EPYC, Intel Xeon).", "optB88-vdW single point on a slab in our DFT code, with a search for lower electronic states, 2 runs (160 to 203 atoms): 295 to 357 s each on 16 vCPUs (Intel Xeon).", "RPBE single point on a slab in our DFT code, with a search for lower electronic states, 2 runs (160 to 203 atoms): 86 to 234 s each on 16 vCPUs (AMD EPYC, Intel Xeon).", "rev-vdW-DF2 force constants of an adsorbate by finite differences in our DFT code, 8 runs (203 atoms): 1,694 to 5,459 s each on 16 vCPUs (AMD EPYC, Intel Xeon)."]}